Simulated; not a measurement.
{"formula": "W4Mo5", "space_group": "I4/mmm", "property": "relaxed structure and formation energy", "method": {"name": "r²SCAN", "program": "dft", "known_error": "On alloys and other crystals with few anions or none in our tests, it missed measured formation enthalpies by 0.05 eV per atom and volumes by 1.5% on average. Its competing phases and elements may have used any of our builds. Put on one zero, their energies agreed within 0.13 meV per atom in nine of ten, but about one magnetic run in fifty ended in another state."}, "notes": ["A learned potential took the relaxation's first steps, and DFT finished it. No distortion of lower symmetry was looked for, except any that an order of spins or orbitals brings, so the crystal may be unstable against one.", "The values with spin–orbit coupling rest on a further run, with no atom moved. All the others leave it out.", "The hull is built from a list of measured and predicted phases of these elements, in the same method. Most of those were relaxed by a learned potential and then loosely by DFT, which in a few left the potential's cell as it was.", "In our tests the cohesive energies of 22 transition metals missed by 0.4 eV per atom on average, and a compound carries its elements' errors in proportion.", "The states at the Fermi level are averaged over about 0.1 eV.", "A label such as Mo1 counts that element's sites, in the structure's order.", "The formation energy is relative to bcc W and bcc Mo."], "structure": {"cell": {"a": 9.477, "c": 3.158}, "sites": [["W", "8i", 0.333, 0, 0], ["Mo", "2a", 0, 0, 0], ["Mo", "8h", 0.3335, 0.3335, 0]], "relaxed_in": "r²SCAN", "before_relaxation": {"source": "a calculated one from the Alexandria database", "space_group": "I4/mmm", "cell": {"a": 9.513, "c": 3.178}, "sites": [["W", "8i", 0.333, 0, 0], ["Mo", "2a", 0, 0, 0], ["Mo", "8h", 0.3334, 0.3334, 0]]}}, "values": {"formation_energy_eV_per_atom": 0.005, "energy_above_hull_meV_per_atom": 12, "cohesive_energy_eV_per_atom": 6.66, "band_gap_eV": 0.0, "states_at_fermi_level_per_eV_per_atom": 0.45, "unenhanced_sommerfeld_coefficient_mJ_per_K2_per_mol_of_atoms": 1.05, "density_g_per_cm3": 14.23, "volume_Å3_per_atom": 15.75, "magnetic_order": "none", "formation_energy_with_spin_orbit_eV_per_atom": 0.012, "band_gap_with_spin_orbit_eV": 0.0, "states_at_fermi_level_with_spin_orbit_per_eV_per_atom": 0.44, "dimensions_of_bonding": 3, "is_polar": false, "nearest_neighbours_Å": {"Mo–Mo": 2.73, "W–Mo": 2.73}, "neighbours": {"W": "7 Mo (4 at 2.73 and 3 at 3.16 Å) and 7 W (4 at 2.74, 2 at 3.16 and 1 at 3.17 Å)", "Mo1": "10 Mo (8 at 2.73 and 2 at 3.16 Å) and 4 W at 3.16 Å", "Mo2": "6 W (4 at 2.73 and 2 at 3.16 Å) and 8 Mo (2 at 2.73, 2 at 2.74 and 4 at 3.16 Å)"}, "lowest_mixture_of_other_formulas": [{"formula": "WMo", "space_group": "Pm-3m", "share_of_atoms": 0.889, "formation_energy_eV_per_atom": -0.008, "structure_is_from": "OQMD"}, {"formula": "Mo", "share_of_atoms": 0.111}], "energy_above_that_mixture_meV_per_atom": 12}, "notes_on_the_results": {"notes": ["No lower state came from starting with parallel spins."]}, "run_times": {"relaxation_and_ground_state": ["The learned potential PET-MAD, first guess at the structure, which DFT may not use (9 atoms): 14 s on 4 vCPUs (AMD EPYC).", "r²SCAN single point, 5 runs (9 atoms): from 10 s (81 k-points, spin-polarised) to 20 s (375 k-points, spin-polarised, light settings) on 4 vCPUs (AMD EPYC), summing to 76 s.", "r²SCAN relaxation (9 atoms, 375 k-points, 6 steps): 9 s on 16 vCPUs (AMD EPYC).", "r²SCAN single point with band energies (9 atoms, 375 k-points, bands at 159 k-points): 7 s on 16 vCPUs (AMD EPYC).", "r²SCAN single point with density of states (9 atoms, 135 k-points, 1,080-point k-mesh for the density of states): 16 s on 4 vCPUs (AMD EPYC).", "r²SCAN+SOC single point with density of states (9 atoms, 135 k-points, 1,080-point k-mesh for the density of states): 23 s on 16 vCPUs (AMD EPYC).", "Together these used 17 vCPU-minutes."]}}